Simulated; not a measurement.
{"formula": "ZrRuP", "space_group": "Pnma", "property": "relaxed structure and formation energy", "method": {"name": "r²SCAN", "program": "dft", "known_error": "On compounds other than oxides and halides in our tests, it missed measured formation enthalpies by 0.06 eV per atom and volumes by 1.6% on average. Its competing phases and elements may have used any of our builds. Put on one zero, their energies agreed within 0.13 meV per atom in nine of ten, but about one magnetic run in fifty ended in another state."}, "notes": ["A learned potential took the relaxation's first steps, and DFT finished it. No distortion of lower symmetry was looked for, except any that an order of spins or orbitals brings, so the crystal may be unstable against one.", "The hull is built from a list of measured and predicted phases of these elements, in the same method. Most of those were relaxed by a learned potential and then loosely by DFT, which in a few left the potential's cell as it was.", "In our tests the cohesive energies of 22 transition metals missed by 0.4 eV per atom on average, and a compound carries its elements' errors in proportion.", "The states at the Fermi level are averaged over about 0.1 eV.", "The formation energy is relative to ω-Zr (lower in r²SCAN than its usual form), hcp Ru and black P (measured enthalpies usually start from red P or else from white P, which lies higher)."], "caution": "Some of these results are doubtful; see the notes after them.", "values": {"formation_energy_eV_per_atom": -1.219, "energy_above_hull_meV_per_atom": 0, "cohesive_energy_eV_per_atom": 6.34, "band_gap_eV": 0.0, "states_at_fermi_level_per_eV_per_atom": 0.6, "unenhanced_sommerfeld_coefficient_mJ_per_K2_per_mol_of_atoms": 1.41, "density_g_per_cm3": 8.1, "volume_Å3_per_atom": 15.26, "magnetic_order": "none", "dimensions_of_bonding": 3, "is_polar": false, "nearest_neighbours_Å": {"Ru–P": 2.4, "Zr–P": 2.75}, "neighbours": {"Zr": "5 P (3 at 2.75 and 2 at 2.77 Å), 6 Ru at 2.89 to 3.01 Å and 4 Zr (2 at 3.31 and 2 at 3.38 Å) [1 more P at 3.58 Å]", "Ru": "4 P (2 at 2.40, 1 at 2.46 and 1 at 2.47 Å), 2 Ru at 2.89 Å and 6 Zr at 2.89 to 3.01 Å [RuP₄ tetrahedron, angles 99 to 117°]", "P": "4 Ru (2 at 2.40, 1 at 2.46 and 1 at 2.47 Å) and 5 Zr (3 at 2.75 and 2 at 2.77 Å)"}, "lowest_mixture_of_other_formulas": [{"formula": "Zr2Ru12P7", "space_group": "P-6", "share_of_atoms": 0.412, "formation_energy_eV_per_atom": -0.795, "structure_is_by_analogy": true}, {"formula": "ZrP", "space_group": "P6_3/mmc", "share_of_atoms": 0.392, "formation_energy_eV_per_atom": -1.557, "structure_is_from": "the Materials Project"}, {"formula": "ZrRu", "space_group": "Pm-3m", "share_of_atoms": 0.196, "formation_energy_eV_per_atom": -0.72, "structure_is_from": "the Materials Project"}], "energy_above_that_mixture_meV_per_atom": -140}, "measured": ["The measured Debye temperature is 454 K, from the heat capacity (quoted by Bağcı et al., Physical Review B, 2019).", "The measured electron–phonon coupling is 0.48, by McMillan's formula (quoted by Bağcı et al., Physical Review B, 2019).", "The measured superconducting critical temperature is 3.82 K (quoted by Bağcı et al., Physical Review B, 2019).", "Measured: band gap 0 eV (C37, a metal, no gap)."], "structure": {"cell": {"a": 6.452, "b": 3.88, "c": 7.314}, "sites": [["Zr", "4c", 0.0214, 0.25, 0.1821], ["Ru", "4c", 0.1505, 0.25, 0.5608], ["P", "4c", 0.2758, 0.25, 0.8796]], "relaxed_in": "r²SCAN", "before_relaxation": {"source": "a calculated one from the Materials Project", "space_group": "Pnma", "cell": {"a": 6.452, "b": 3.883, "c": 7.314}, "sites": [["Zr", "4c", 0.021, 0.25, 0.1817], ["Ru", "4c", 0.1509, 0.25, 0.561], ["P", "4c", 0.276, 0.25, 0.8794]]}}, "notes_on_the_results": {"notes": ["Through its 5 P, Zr shares edges with 6 Zr and 6 Ru, and corners with 8 Zr (Zr–P–Zr 135 to 138°) and 8 Ru. Through its 4 P, Ru shares edges with 6 Zr and 2 Ru, and corners with 8 Zr and 8 Ru (Ru–P–Ru 108 to 126°).", "Learned potentials relaxed some other structures of this formula and put them higher, and DFT didn't calculate them, so one may still be lower. The nearest is in space group P-62m, and is estimated to lie about 20 meV per atom higher.", "The relaxed crystal is itself among the listed phases, one from the Materials Project, and the Materials Project or the COD lists a sample in its space group.", "No lower state came from starting with parallel or opposed spins."]}, "run_times": {"relaxation_and_ground_state": ["r²SCAN single point, 8 runs (12 atoms): from 12 s (192 k-points, light settings) to 39 s (200 k-points, spin-polarised, light settings) on 4 vCPUs (AMD EPYC), summing to 3.1 min.", "r²SCAN single point, 4 runs: from 10 s (12 atoms, 200 k-points, spin-polarised, light settings) to 18 s (24 atoms, 96 k-points, spin-polarised, light settings) on 16 vCPUs (AMD EPYC), summing to 56 s.", "r²SCAN relaxation (12 atoms, 224 k-points, 6 steps): 11 s on 16 vCPUs (AMD EPYC).", "r²SCAN single point with band energies (12 atoms, 240 k-points, bands at 220 k-points): 11 s on 16 vCPUs (AMD EPYC).", "Together these used 33 vCPU-minutes."]}}